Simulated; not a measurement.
{"formula": "Ba2DySbO6", "space_group": "Fm-3m", "property": "point defect", "of": {"defect": "Mg on Dy's site"}, "method": {"name": "r²SCAN supercell at one k-point, searched from several starting structures in PBEsol, corrected for its size, and set against HSE06's band edges", "program": "VASP 6.6.1, with our DFT code for the band edges and the permittivity, and pydefect 0.10.1 for the correction", "known_error": "Twenty-four acceptors' levels were 0.26 eV from measured ones on average, and mostly too deep, and localised holes were up to 0.8 eV too deep; formation energies were 0.5 eV off for Schottky and Frenkel pairs, nearly all in halides, and a like calculation of neutral oxygen vacancies was 0.8 eV off."}, "notes": ["The remaining notes are on the crystal's structure and ground state.", "Dy is calculated as trivalent, with its 4f electrons held in the core, so their moment and levels are left out. Its PAW file is pslibrary's, regenerated with an added f projector that was set by agreement with VASP.", "The gap in r²SCAN is usually too narrow, but the 4f levels that are left out, above all Pr's and Tb's, can really lie inside a wide gap, and make the real one narrower still.", "The ground state's values with spin–orbit coupling are our DFT code's without it, plus the changes that VASP finds in r²SCAN, since our DFT code can't add it with our PAW files that hold 4f electrons in the core."], "caution": "Some of these results are doubtful; see the notes after them.", "values": {"host_band_gap_eV": 5.64, "stable_charges": null, "transition_levels": [{"charges": "+2/+1", "above_valence_band_eV": null, "below_conduction_band_eV": null}, {"charges": "+1/0", "above_valence_band_eV": null, "below_conduction_band_eV": null}, {"charges": "0/-1", "above_valence_band_eV": 0.84, "below_conduction_band_eV": 4.79, "kind": "hole localised at the defect"}], "formation_energy_with_fermi_level_at_valence_band_top_eV": {"+2": -0.26, "+1": null, "0": 0.92, "-1": 1.76}, "formation_energy_with_fermi_level_in_mid_gap_eV": -1.06, "growth_for_these_energies": {"favours_the_defect": "most", "chemical_potentials_from_elements_at_0_K_eV": {"Mg": -4.85, "Dy": -9.16}, "in_equilibrium_with": ["O₂ gas at 1000 K and 1 bar", "solid Ba₄DySbO₈ (structure by analogy)", "solid MgO from the Materials Project", "solid Ba₃MgSb₂O₉ from the Materials Project"]}, "unpaired_electrons_outside_4f_shells": {"+2": 1, "+1": 0, "0": 1, "-1": 0}, "capture_of_a_carrier": {"charge_before": 0, "captures": "electron", "zero_phonon_line_eV": 4.79, "relaxation_energy_eV": 1.03, "mean_phonon_energy_meV": 50, "huang_rhys_factor": 20.7, "classical_barrier_to_nonradiative_capture_eV": 3.42, "emission_peak_if_radiative_eV": 3.76, "emission_width_at_300_K_eV": 0.62}}, "structure": {"cell": {"a": 8.434}, "sites": [["Ba", "8c", 0.25, 0.25, 0.25], ["Dy", "4a", 0, 0, 0], ["Sb", "4b", 0.5, 0.5, 0.5], ["O", "24e", 0.2639, 0, 0]], "relaxed_in": "r²SCAN", "starting_structure": "a measured one from the Crystallography Open Database"}, "ground_state": {"method": "r²SCAN", "program": "our DFT code", "energy_above_hull_meV_per_atom": 0, "magnetic_order_without_4f_moments": "none"}, "notes_on_the_results": {"notes": ["Charges from +3 to −1 were calculated, in a supercell of 60 atoms whose images lie 10.3 Å apart. There, at one mean-value k-point, away from Γ, VASP relaxed 16 defect structures with PBEsol, and then, with r²SCAN, the best at each charge that the defect held. A relaxation stops, often at its first step in the second functional, once it is predicted to gain under 4 meV more in the first or 8 meV in the second, and that gain is counted. One that runs out of steps may have up to 50 meV left. The size correction (after Kumagai and Oba) uses a static permittivity of 22.", "Aligned by the mean electrostatic potential, HSE06's valence-band top lies 0.79 eV below r²SCAN's, and its conduction-band bottom 0.27 eV above r²SCAN's, whose gap is 4.58 eV with the supercell's settings. These values leave out spin–orbit coupling, which hardly changes the ground state's gap. The 4f electrons of Dy are held in the core, so any band edge, level or trapping that they would bring is left out. Unless it is said below, a deep level stays put while those edges move, so its depth changes by that edge's shift.", "At the level (0/−1) the hole is localised on a single O (one with 4 Ba, 1 Mg and 1 Sb neighbours). Its energy is taken from the orbital that it empties, in the distorted cell with that orbital filled, since r²SCAN would spread it out, and moves with the valence-band top from r²SCAN to HSE06.", "At a charge of −1, it has 6 O at 2.18 Å, where Dy had 6 O at 2.23 Å. At a charge of +2, with one unpaired electron and 64% of the atoms' spin on two O, it has 6 O at 1.93 to 2.35 Å, where Dy had 6 O at 2.23 Å, and lies 0.4 Å off the site, and one O atom has moved 1.7 Å off its site, and two O have formed a bond of 1.41 Å. At a charge of 0 the defect has the localised hole. 69% of its orbital is on one O, with 10% on another O nearby. The first O's bond to Sb, of 2.01 Å, lengthens by 0.09 Å, its bond to Mg, of 2.18 Å, lengthens by 0.04 Å, and its 4 bonds to Ba, of 2.90 Å, lengthen by between 0.08 and 0.10 Å. Farther out, one O at 2.84 Å moves most, by 0.21 Å inwards.", "At a charge of 0 the defect can capture an electron from the conduction-band bottom, which frees 4.79 eV. The atoms then move, by 2.9 amu^½ Å in mass-weighted distance, and give 1.03 eV to phonons, so the emission peaks at 3.76 eV. Of that relaxation, 0.39 eV is the correction for the cell's size, mostly for the ions' polarisation beyond it. The motion and its forces are only those within the cell. By the forces that set off that motion, the phonons' mean energy is 50 meV, and so the Huang–Rhys factor is 21. That makes the band 0.54 eV wide at half its height in the cold, and 0.62 eV at 300 K. The two states' parabolas cross 3.4 eV up, which is the classical barrier to capture without light. Any error in HSE06's gap passes into these energies. Stiff modes rule the phonons' mean energy, so the Huang–Rhys factor is a lower bound. The electron is taken from its band's edge, though by this method it first traps itself in this crystal, by 0.63 eV, which would lower the zero-phonon line by as much. In our tests in GaN, this method's emission peaks were 0.15 to 0.9 eV too low.", "The closed shell at a charge of +1 came out unstable beside a stable open one, from whose structure it wasn't started. So a lower form or spin of it may have been missed, and its energy and levels aren't settled. By this method a hole also traps itself in the perfect crystal, by 0.37 eV, so no more than the rest of its depth binds it to the defect.", "These numbers aren't settled, and are only for information. The charges that came out stable are +2, 0 and −1. With the Fermi level at the valence-band top, the formation energy came out at 0.60 eV at a charge of +1. Counted from the valence-band top, the runs put the level (+2/0) at 0.59 eV.", "O₂ is taken as no richer than at 1000 K and 1 bar, and all else is at 0 K. With the Fermi level less than 0.13 eV above the valence-band top, or less than 3.88 eV below the conduction-band bottom, its energy is below zero, so it would form until it had pushed the Fermi level back.", "Its structure at a charge of +1 isn't described here, and may differ by bonds that are broken or made. Only the nearest neighbours are listed, so longer bonds may be left out. HSE06 often makes so wide a gap too narrow, by a few tenths of an eV or, in the widest, by over 2 eV, so levels may lie further from one edge or both than is given, and one just inside the true gap may be missed. The edges' error also passes into the formation energies of charged states, and of those with a shallow or localised carrier."]}, "run_times": {"this_property": ["Our DFT code, r²SCAN single point (10 atoms, 4×4×4 k-mesh): 7 s on 4 vCPUs (Intel Xeon Platinum 8488C).", "Our DFT code, HSE06 single point with band energies (10 atoms, 4×4×4 k-mesh, bands at 1 k-point): 17 s on 16 vCPUs (Intel Xeon).", "Our DFT code, r²SCAN single point with band energies (10 atoms, 5×5×5 k-mesh, bands at 4 k-points): 6 s on 4 vCPUs (Intel Xeon).", "Our DFT code, r²SCAN DFPT Γ-point phonons, permittivity and Born charges with their ground state (10 atoms, 4×4×4 k-mesh, 4×4×4 k-mesh for the field's response in a reduced basis, 8×8×8 k-mesh for the sum of the electric susceptibility): 5.1 min on 4 vCPUs (Intel Xeon 6975P-C).", "pydefect, finite-size charge corrections, 21 runs: 2 to 4 s each on 4 vCPUs (AMD EPYC), summing to 51 s.", "Its runs, timed or not, include those on the perfect crystal, and any on an element, but not those behind its hull of competing phases."]}}